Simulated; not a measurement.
{"formula": "Y3Ag4MnS8", "space_group": "C2/m", "property": "magnetic ordering temperature, exchange couplings and magnons", "method": {"name": "r²SCAN fit to collinear orders' energies, with a classical Monte Carlo", "program": "The DFT code and UppASD 6.0.2", "known_error": "On insulators in our tests, it came within a quarter of the measured ordering temperature for 8 of 17, and was mostly too high."}, "notes": ["The couplings are from the energies of collinear orders, with the relaxed crystal held. 10 runs were made, in cells of up to 32 atoms. The k-meshes have 30 to 36 points.", "The Curie–Weiss temperature is much rougher than an ordering temperature, and can have the wrong sign where couplings compete.", "With the same couplings, quantum spins S would have mean-field and Curie–Weiss temperatures (S + 1)/S times as large as these classical ones.", "For Cr, Mn, Fe and Ni, r²SCAN's couplings are about 1.2 to 2.2 times too strong (judging by Alaei et al., arXiv:2504.15764). Classical spins order too low, which partly hides that in the temperature.", "The remaining notes are on the crystal's structure and ground state.", "r²SCAN can choose the wrong magnetic order, or give one to a crystal that really has none."], "caution": "Some of these results are doubtful; see the notes after them.", "values": {"curie_temperature_K": null}, "structure": {"cell": {"a": 13.088, "b": 7.788, "c": 7.978, "beta": 124.53}, "sites": [["Ag", "2a", 0, 0, 0], ["Ag", "2b", 0, 0.5, 0], ["Ag", "4f", 0.25, 0.25, 0.5], ["Y", "2c", 0, 0, 0.5], ["Y", "4e", 0.25, 0.25, 0], ["Mn", "2d", 0, 0.5, 0.5], ["S", "4i", 0.2269, 0, 0.2166], ["S", "4i", 0.2509, 0, 0.763], ["S", "8j", 0.0028, 0.2804, 0.2898]], "relaxed_in": "r²SCAN", "starting_structure": "a calculated one from the Alexandria database"}, "ground_state": {"method": "r²SCAN", "program": "dft", "energy_above_hull_meV_per_atom": 55, "magnetic_order": "ferromagnetic"}, "notes_on_the_results": {"notes": ["The fit is too poor for any of the figures below to be given as a value. Such a misfit comes from couplings of more than two spins, from orbitals that are filled differently in different orders, or from longer couplings than could be fitted.", "They are fitted to E = −Σ J e·e over pairs of unit vectors, so a positive J favours parallel spins. There are 4 couplings, out to 8.0 Å, which take in those of longer bonds. Of the couplings, 2 are too small to tell from none, and taken as none. The fit misses the energies by 1.5 meV per spin, where those energies span 23 meV per spin. The spins are Mn 4.0 μB, by the orders' net moments.", "The chief couplings in meV, each with the first atom's number of such neighbours: Mn–Mn +2.13 (4 at 7.61 Å), +3.05 (4 at 7.90 Å).", "All of one atom's couplings add up to: Mn +20.7 meV.", "In the model this order is stable against every small turn, so no spiral, canting or other order lies lower.", "In a classical Monte Carlo (UppASD) it orders at 62 K, against 80 K in mean field. The Curie–Weiss temperature is +80 K for these classical spins.", "Magnons, by UppASD's linear spin-wave theory without anisotropy: their band is 21 meV wide, and the stiffness D of ħω = Dq² is 98 meV Å², the geometric mean of three principal values that run from 75 to 160. That is an exchange stiffness A of 0.47 pJ/m.", "The remaining notes are on the crystal's structure and ground state.", "The gap depends on the magnetic order: on the k-points of the final runs in r²SCAN, an order with opposed spins at +7.3 meV per Mn has a gap about 0.4 eV wider than the given order's.", "Calculated moments can open a gap as narrow as this crystal's in one that is really a metal, as r²SCAN's do in TaSe₂, though a real gap may also be wider."]}, "run_times": {"this_property": ["r²SCAN single point, 10 runs (32 atoms, spin-polarised): from 19 s (36 k-points) to 34 s (32 k-points) on 16 vCPUs (AMD EPYC), summing to 4.2 min.", "UppASD, classical Heisenberg Monte Carlo temperature scan with the model's ground state and spin waves (1 spin and 4 couplings per cell, supercells of some thousands of spins): 31 s on 16 vCPUs (AMD EPYC).", "Together these used 76 vCPU-minutes."]}}